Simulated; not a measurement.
{"formula": "CaZrV2O8", "space_group": "I-4m2", "property": "point defect", "of": {"defect": "V on Zr's site"}, "method": {"name": "r²SCAN supercell at one k-point, searched from several starting structures in PBEsol, relaxed in VASP, given its energies by single points in our DFT code, corrected for its size, and set against HSE06's band edges", "program": "VASP 6.6.1 for the supercells' structures, with our DFT code for their energies, our DFT code for the band edges and the permittivity, and pydefect 0.10.1 for the correction", "known_error": "This sort of defect wasn't checked systematically, but donors' levels deeper than 0.1 eV were 0.4 eV from measured ones on average, and anion vacancies' 0.6 eV; formation energies were 0.5 eV off for Schottky and Frenkel pairs, nearly all in halides, and a like calculation of neutral oxygen vacancies was 0.8 eV off. All those tests but the oxygen vacancies' had VASP's energies for the supercells, and not our DFT code's. The cells weren't relaxed again in our DFT code, which would usually change the energies only slightly. A capture's relaxation and emission peak are more sensitive to that."}, "notes": ["Charges from +1 to −1 were calculated, in a supercell of 72 atoms whose images lie 9.9 Å apart. There, at one mean-value k-point, away from Γ, VASP relaxed 17 defect structures with PBEsol, and then, with r²SCAN, the best at each charge that the defect held. A relaxation stops, often at its first step in the second functional, once it is predicted to gain under 4 meV more in the first or 8 meV in the second, and that gain is counted. One that runs out of steps may have up to 50 meV left. The size correction (after Kumagai and Oba) uses a static permittivity of 13 to 21 by axis.", "Where V has a partly filled d or f shell, its levels are less sure, since r²SCAN misplaces such a shell.", "O₂ is taken as no richer than at 1000 K and 1 bar, and all else is at 0 K.", "Only the nearest neighbours are listed, so longer bonds may be left out. In such a compound of V, HSE06's gap may be too wide as well as too narrow, and the levels' depths err with it. The edges' error also passes into the formation energies of charged states, and of those with a shallow or localised carrier.", "The remaining notes are on the crystal's structure and ground state.", "In our tests on thirteen oxides of pentavalent V, the gap in r²SCAN was from 13% narrower than the measured one to 30% wider, and more often wider."], "structure": {"cell": {"a": 7.011, "c": 6.143}, "sites": [["Ca", "2a", 0, 0, 0], ["Zr", "2c", 0, 0.5, 0.25], ["V", "2b", 0, 0, 0.5], ["V", "2d", 0, 0.5, 0.75], ["O", "8i", 0.1964, 0, 0.6649], ["O", "8i", 0.3219, 0, 0.0612]], "relaxed_in": "r²SCAN", "starting_structure": "a calculated one from the Materials Project"}, "values": {"host_band_gap_eV": 3.98, "stable_charges": [1, 0, -1], "transition_levels": [{"charges": "+1/0", "above_valence_band_eV": 1.76, "below_conduction_band_eV": 2.22}, {"charges": "0/-1", "above_valence_band_eV": 2.43, "below_conduction_band_eV": 1.55}], "formation_energy_with_fermi_level_at_valence_band_top_eV": {"+1": 0.34, "0": 2.1, "-1": 4.53}, "formation_energy_with_fermi_level_in_mid_gap_eV": 2.1, "growth_for_these_energies": {"favours_the_defect": "most", "chemical_potentials_from_elements_at_0_K_eV": {"V": -4.54, "Zr": -8.05}, "in_equilibrium_with": ["solid Ca₂V₂O₇ from the Materials Project", "solid V₆O₁₃ from the Materials Project", "solid CaV₂O₆ from the Materials Project"]}, "opposite_growth": {"chemical_potentials_from_elements_at_0_K_eV": {"V": -6.22, "Zr": -9.03}, "in_equilibrium_with": ["O₂ gas at 1000 K and 1 bar", "solid ZrO₂ from the Materials Project", "solid Ca₂V₂O₇ from the Materials Project"], "adds_to_formation_energy_eV": 0.71}, "unpaired_electrons": {"+1": 0, "0": 1, "-1": 2}, "capture_of_a_carrier": {"charge_before": 1, "captures": "electron", "zero_phonon_line_eV": 2.22, "relaxation_energy_eV": 0.82, "mean_phonon_energy_meV": 83, "huang_rhys_factor": null, "classical_barrier_to_nonradiative_capture_eV": 0.6, "emission_peak_if_radiative_eV": 1.41, "emission_width_at_300_K_eV": 0.64}}, "ground_state": {"method": "r²SCAN", "program": "our DFT code", "energy_above_hull_meV_per_atom": 0, "magnetic_order": "none"}, "notes_on_the_results": {"notes": ["Aligned by the mean electrostatic potential, HSE06's valence-band top lies 0.67 eV below r²SCAN's, and its conduction-band bottom 0.45 eV above r²SCAN's, whose gap is 2.86 eV with the supercell's settings. Unless it is said below, a deep level stays put while those edges move, so its depth changes by that edge's shift.", "The formation energies and levels are from single points in our DFT code with r²SCAN, at the same k-point, on the structures that VASP relaxed: the perfect cell's and the defect's at charges of +1, 0 and −1. The elements' energies are our DFT code's too, as the chemical potentials are. The structures, the spins, the orbitals that decide which states count and the relaxation that follows a capture are VASP's. So are r²SCAN's own gap and band edges above.", "At a charge of +1, it has 7 O at 1.85 to 2.17 Å, where Zr had 8 O at 2.19 to 2.28 Å (of which 1 O is now 3.38 Å away), and one O atom has moved 0.9 Å away from the defect's site. At a charge of 0, with one unpaired electron and 83% of the atoms' spin on one V, it has 7 O at 1.91 to 2.18 Å, where Zr had 8 O at 2.19 to 2.28 Å (of which 1 O is now 3.28 Å away), and one O atom has moved 0.8 Å away from the defect's site. At a charge of −1, with two unpaired electrons and 88% of the atoms' spin on one V, it has 7 O at 2.03 to 2.22 Å, where Zr had 8 O at 2.19 to 2.28 Å (of which 1 O is now 3.25 Å away), and one O atom has moved 0.7 Å away from the defect's site.", "At a charge of +1 the defect can capture an electron from the conduction-band bottom, which frees 2.22 eV. The atoms then move, and give 0.82 eV to phonons, so the emission peaks at 1.41 eV. Of that relaxation, 0.31 eV is the correction for the cell's size, mostly for the ions' polarisation beyond it. The motion and its forces are only those within the cell. By the forces that set off that motion, the phonons' mean energy is 83 meV, and so the Huang–Rhys factor is 9.9. That makes the band 0.61 eV wide at half its height in the cold, and 0.64 eV at 300 K. The two states' parabolas cross 0.60 eV up, which is the classical barrier to capture without light. Any error in HSE06's gap passes into these energies. Stiff modes rule the phonons' mean energy, and far softer ones may rule the atoms' motion, so that Huang–Rhys factor can't be trusted. This isn't the light of a transition within V's own d or f shells, which wasn't calculated. In our tests in GaN, this method's emission peaks were 0.15 to 0.9 eV too low."]}, "run_times": {"this_property": ["Our DFT code, r²SCAN single point, 5 runs: from 4 s (12 atoms, 4×4×4 k-mesh) to 2.3 min (72 atoms, 1 k-point, spin-polarised) on 4 vCPUs, summing to 5.1 min.", "Our DFT code, HSE06 single point with band energies (12 atoms, 4×4×4 k-mesh, bands at 1 k-point): 28 s on 16 vCPUs (AMD EPYC).", "Our DFT code, r²SCAN single point with band energies (12 atoms, 5×5×5 k-mesh, bands at 4 k-points): 8 s on 4 vCPUs (AMD EPYC).", "Our DFT code, r²SCAN DFPT Γ-point phonons, permittivity and Born charges with their ground state (12 atoms, 5×5×5 k-mesh, further k-points of its own for the field's response): 1.8 min on 4 vCPUs (Intel Xeon Platinum 8488C).", "pydefect, finite-size charge corrections, 15 runs: 2 to 3 s each on 4 vCPUs, summing to 38 s.", "Its runs, timed or not, include those on the perfect crystal, and any on an element, but not those behind its hull of competing phases."]}}